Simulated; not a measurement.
{"formula": "MnRuSb6", "space_group": "C2/m", "property": "Mössbauer parameters", "of": {"nucleus": "121Sb"}, "method": {"name": "r²SCAN+rVV10", "program": "dft", "known_error": "In our tests its isomer shifts missed 16 measured ones by 0.5 mm/s on average, and its quadrupole couplings missed 83 measured ones of various elements, three of them Sb's, by 10% in the median."}, "notes": ["The parameters are for atoms at rest. Velocities are for the γ ray of 37.13 keV. The coupling is eQVzz, for the ground level's tabulated quadrupole moment Q of −543 mb (Stone, IAEA, INDC(NDS)-0833, 2021). A site's number counts its element's sites in the structure's order.", "The hyperfine field rests on the calculated magnetic order, leaves out its orbital and dipolar parts, and isn't given as a value. At Sb in Pd₂MnSb it was 15% too large (Phys. Rev. C 13, OSTI 7362589).", "The isomer shift is against InSb, from the density at the nucleus by a straight line that is fitted to the measured shifts of 16 sites. In our tests that line put InSb itself at +0.47 mm/s, and not at zero. How well it ranks similar crystals hasn't been tested.", "Spin–orbit coupling is left out, which can move the gradients at and beside Sb. In our tests it moved some heavy elements' by next to nothing, and Bi's in Bi₂Se₃ by over half.", "The gradients are those of the magnetic state, whose order, uneven filling of the orbitals or slight distortion can give a site a gradient or an asymmetry that the structure's symmetry forbids.", "The remaining notes are on the crystal's structure and ground state.", "r²SCAN+rVV10 can give a metal moments that are too large, or that the real one lacks, and can choose the wrong order."], "caution": "The crystal's structure or ground state is in some doubt; see the notes after the results.", "structure": {"cell": {"a": 13.234, "b": 9.343, "c": 9.386, "beta": 134.84}, "sites": [["Mn", "4e", 0.25, 0.25, 0], ["Ru", "4f", 0.25, 0.25, 0.5], ["Sb", "4i", 0.1518, 0, 0.8012], ["Sb", "4i", 0.1539, 0, 0.484], ["Sb", "8j", 0.0063, 0.3408, 0.1591], ["Sb", "8j", 0.1585, 0.3464, 0.6531]], "relaxed_in": "r²SCAN+rVV10", "starting_structure": "a calculated one from the Alexandria database"}, "values": {"sites": {"Sb1": {"isomer_shift_mm_per_s": -0.62, "quadrupole_coupling_mm_per_s": 4.91, "Vzz_1e21_V_per_m2": -11.2, "asymmetry": 0.6, "Vzz_axis": "along b", "contact_hyperfine_field_T": null}, "Sb2": {"isomer_shift_mm_per_s": -0.6, "quadrupole_coupling_mm_per_s": 13.91, "Vzz_1e21_V_per_m2": -31.7, "asymmetry": 0.63, "Vzz_axis": "along b", "contact_hyperfine_field_T": null}, "Sb3": {"isomer_shift_mm_per_s": -0.53, "quadrupole_coupling_mm_per_s": 9.48, "Vzz_1e21_V_per_m2": -21.6, "asymmetry": 0.59, "Vzz_axis": "at 20° to its shortest bond (to Ru)", "contact_hyperfine_field_T": null}, "Sb4": {"isomer_shift_mm_per_s": -0.56, "quadrupole_coupling_mm_per_s": 9.52, "Vzz_1e21_V_per_m2": -21.7, "asymmetry": 0.57, "Vzz_axis": "at 18° to its shortest bond (to Ru)", "contact_hyperfine_field_T": null}}, "mean_isomer_shift_mm_per_s": -0.57}, "ground_state": {"method": "r²SCAN+rVV10", "program": "dft", "energy_above_hull_meV_per_atom": 15, "magnetic_order": "ferromagnetic", "kind_of_order_is_decided_in_this_method": false}, "notes_on_the_results": {"notes": ["At Sb1 the calculation gives a contact hyperfine field of +2.0 T, counted as positive along the crystal's net spin moment.", "At Sb2 the calculation gives a contact hyperfine field of −10.5 T, counted as positive along the crystal's net spin moment.", "At Sb3 the calculation gives a contact hyperfine field of −6.4 T, counted as positive along the crystal's net spin moment.", "At Sb4 the calculation gives a contact hyperfine field of −7.8 T, counted as positive along the crystal's net spin moment.", "By Löwdin's projections, Sb2's valence shell holds 1.66 s and 3.16 p electrons, of which the p orbital along the axis of Vzz holds 1.22 electrons, and the two across it 0.97 each on average; Sb3's valence shell holds 1.69 s and 3.33 p electrons, of which the p orbital along the axis of Vzz holds 1.24 electrons, and the two across it 1.05 each on average; Sb4's valence shell holds 1.70 s and 3.33 p electrons, of which the p orbital along the axis of Vzz holds 1.24 electrons, and the two across it 1.05 each on average. These counts move charge from anions to cations, so they compare only between sites with like neighbours, and to about 0.03 electron. In our tests such counts followed large changes of a gradient, but not always those of about 10%. In a few test crystals an s electron was worth about −19 mm/s of shift, and a p electron +1.", "The remaining notes are on the crystal's structure and ground state.", "The magnetic order is undecided, since the lowest states are too close to rank with confidence."]}, "run_times": {"this_property": ["r²SCAN+rVV10 single point with electric field gradients, 2 runs (16 atoms, spin-polarised): 92 s (6×6×6 k-mesh) and 3.6 min (500 k-points) on 16 vCPUs (AMD EPYC).", "r²SCAN+rVV10 single point (16 atoms, 256 k-points, spin-polarised): 2.7 min on 16 vCPUs (AMD EPYC).", "Together these used 2.1 vCPU-hours."]}}